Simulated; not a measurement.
{"formula": "Bi2NiSbO8", "space_group": "Cmmm", "property": "electric field gradients and quadrupole couplings", "method": {"name": "r²SCAN+U (U = 2.4 eV on Ni)", "program": "our DFT code", "known_error": "In our tests on 74 crystals, none a known magnet or with a U, 83 quadrupole couplings lay typically 10% from the measured ones, but small ones can be far off, and in four salts with nearly degenerate d orbitals Fe's Mössbauer splittings were mostly 1.6 to 3 times too large."}, "notes": ["The gradients are for atoms at rest. Vzz is the tensor's principal value of largest size. A coupling is the size of eQVzz/h, for the isotope's tabulated quadrupole moment Q (Stone, IAEA, INDC(NDS)-0833, 2021, and for Bi arXiv:2503.19488). A site's number counts its element's sites in the structure's order. The gradients are calculated with harder PAW data than usual, which can change the gradients at elements other than Bi by about a tenth.", "Spin–orbit coupling is left out, which can move the gradients at and beside Bi and Sb. In our tests it moved some heavy elements' by next to nothing, and Bi's in Bi₂Se₃ by over half.", "The gradient at Ni is less sure than the known error says. In our repeats of gradients over 0.3 × 10²¹ V/m² that passed our other checks, our DFT code's and VASP's sizes differed by over a quarter at 17 of 48 sites of Ni and 12 of 44 of Ir, against 4% of all others.", "The gradients are those of the magnetic state, whose order, uneven filling of the orbitals or slight distortion can give a site a gradient or an asymmetry that the structure's symmetry forbids. Where it makes a site's atoms differ, the largest is given. An NQR line leaves out the hyperfine field of that order, which would split it.", "The remaining notes are on the crystal's structure and ground state.", "r²SCAN+U can choose the wrong magnetic order, or give one to a crystal that really has none."], "caution": "Some of these results are doubtful; see the notes after them.", "structure": {"cell": {"a": 6.798, "b": 6.8, "c": 6.63}, "sites": [["Bi", "4k", 0, 0, 0.2437], ["Ni", "2b", 0.5, 0, 0], ["Sb", "2c", 0.5, 0, 0.5], ["O", "4i", 0, 0.2038, 0], ["O", "4j", 0, 0.2045, 0.5], ["O", "8o", 0.3158, 0, 0.2648]], "relaxed_in": "r²SCAN+U (U = 2.4 eV on Ni)", "starting_structure": "a calculated one from the Alexandria database"}, "values": {"sites": {"Bi": {"Vzz_1e21_V_per_m2": 12.7, "asymmetry": 0.17, "Vzz_axis": "along b", "isotope": "209Bi", "quadrupole_coupling_size_MHz": 129, "highest_NQR_line_MHz": 21.5}, "Ni": {"Vzz_1e21_V_per_m2": -6.1, "asymmetry": 0.39, "isotope": "61Ni", "quadrupole_coupling_size_MHz": 23.9, "highest_NQR_line_MHz": 12.2}, "Sb": {"Vzz_1e21_V_per_m2": -7.74, "asymmetry": 0.35, "isotope": "121Sb", "quadrupole_coupling_size_MHz": 102, "highest_NQR_line_MHz": 29.8}, "O1": {"Vzz_1e21_V_per_m2": -12.7, "asymmetry": 0.69, "isotope": "17O", "quadrupole_coupling_size_MHz": 7.87, "highest_NQR_line_MHz": 2.19}, "O2": {"Vzz_1e21_V_per_m2": -12.4, "asymmetry": 0.13, "isotope": "17O", "quadrupole_coupling_size_MHz": 7.68, "highest_NQR_line_MHz": 2.3}, "O3": {"Vzz_1e21_V_per_m2": -12.0, "asymmetry": 0.86, "isotope": "17O", "quadrupole_coupling_size_MHz": 7.43, "highest_NQR_line_MHz": 2.01}}}, "ground_state": {"method": "r²SCAN+U", "program": "our DFT code", "energy_above_hull_meV_per_atom": 74, "magnetic_order": "antiferromagnetic", "kind_of_order_is_decided_in_this_method": false}, "notes_on_the_results": {"notes": ["By Löwdin's projections, Bi's p orbital along the axis of Vzz holds 0.52 electrons, and the two across it 0.55 each on average. These counts move charge from anions to cations, so they compare only between sites with like neighbours, and to about 0.03 electron. In our tests an imbalance of under 0.2 electron followed the gradient poorly.", "At Ni, Sb, O1, O2 and O3, a coarser mesh of k-points may change the gradient by up to a quarter, or by 0.04 × 10²¹ V/m² where it is small.", "Where the asymmetry is near 1, Vzz's sign and axis say little.", "The remaining notes are on the crystal's structure and ground state.", "The magnetic order is undecided, since the lowest states are too close to rank with confidence.", "The electrons with a U may settle in several states, and this is the lowest that a search found in this cell.", "The crystal comes out as a metal with its U, which suits insulators: a U favours moments, and an order of charges or orbitals that would open a gap can be missed."]}, "run_times": {"this_property": ["Our DFT code, r²SCAN+U single point with electric field gradients, 2 runs (24 atoms, spin-polarised, 800 eV cutoff): 1.7 min (300 k-points) and 5.2 min (588 k-points) on 16 vCPUs (AMD EPYC).", "Our DFT code, r²SCAN+U single point (24 atoms, 288 k-points, spin-polarised): 79 s on 16 vCPUs (AMD EPYC).", "Together these used 2.2 vCPU-hours."]}}